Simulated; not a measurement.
{"series": "F at the O vacancy of amorphous La₂O₃ in a stack of amorphous La₂O₃ on amorphous SiO₂, by its depth at interface 1, amorphous La₂O₃ under amorphous SiO₂", "what_changes": "its depth, and with it the local bonds and strain, which differ from site to site", "about": "These values are gathered from the members' own records, and the series may have further members that aren't given here. A pair of members is compared in the methods that have both. The methods disagree on it if two put it in opposite orders, each by more than any stated margin, and it's otherwise too close to tell if one is within that margin. Signs are counted likewise. A percentage is null where the mean size is within the margin. Agreement between methods doesn't show that they're right.", "quantities": [{"quantity": "the binding energy against the free atoms or radicals, in eV, with the Fermi level at mid-gap in amorphous La₂O₃", "methods_and_checks": ["Plane-wave PAW DFT, with waves that fade out about a cutoff of 510 eV and end at 561, the one k-point (¼, ¼, ¼) and 0.01 eV of Gaussian smearing. The meta-GGA r²SCAN and the screened hybrid HSE06 each relaxed all the atoms, at a fixed lattice. The learned potential PET-MAD proposed the forms. Each defect is in its lowest held charge, and a group such as OH is whole unless a note says otherwise. A layer's band edges are calculated apart, in the same functional on a k-mesh, and lined up by the potential at its inner atoms. They are the bulk material's, and lack a thin layer's confinement, though a monolayer's are those of the lone sheet. A crystal's have r²SCAN's shift from spin–orbit coupling, which nothing else has, and a glass's lie in the tails of its bands. Against 10 measured activation energies of H₂'s reaction with dangling bonds and of the H's loss, with zero-point terms, HSE06 was 0.35 eV off on average (16% of their size). That missed our marks, but beat predicting no change between like cases. The others' mean misses were: HISS 0.36 eV (17%), r²SCAN 0.39 eV (18%). At the Si and Ge of a channel, its barriers counted from H₂ in the gas were on average 0.33 eV too low (21%), and its energies to free an H atom 0.48 eV too high (18%). Some of the measured barriers count from H₂ dissolved in the oxide, which could move that first error by 0.1 eV (6%) either way. Those are all in Si, SiGe, SiC or SiO₂, and no other material's, passivant's or step's energy was checked. r²SCAN's anharmonic X–H stretches were on average 2.6% from 12 measured ones, some of them on free surfaces. That failed our check, as it did no better between like cases than predicting no change. Against 10 measured levels of dangling bonds at Si and SiC under SiO₂, HSE06 was 0.58 eV off on average (28% of the gap). That failed our check, as it did no better between like cases than predicting no change. On Si its +1/0 levels were on average 0.31 eV too low (28%), and its 0/−1 levels 0.13 eV too high (12%). On SiC those of a C adatom over a second-layer C, which may not be the measured centre, were 2.01 eV too high (62%). Against 46 measured levels of main-group defects in bulk crystals, placed in the middle of such stacks' channels, HSE06 gave a value for 43, and was 0.13 eV off on average (7% of the gap). That missed our marks, but beat predicting no change between like cases. Against 24 measured levels of transition metals placed likewise, HSE06 was 0.18 eV off on average (13% of the gap). That passed our check. Against 9 measured levels in insulators, which are less surely assigned, HSE06 gave a value for 7, and was 0.54 eV off on average (8% of the insulator's calculated gap), mostly too low. That missed our marks, but beat predicting no change between like cases. Against 36 measured valence offsets at insulators, HSE06 was 0.73 eV off on average (36% of their size), mostly too low. That missed our marks, but beat predicting no change between like cases. HSE06's isotropic hyperfine couplings were a median of 22% from 9 measured ones. That missed our marks, but beat predicting no change between like cases."], "members": [{"member": "at a depth of 1.8 Å (O45, which was bonded to four La)", "note": "At mid-gap HSE06 has the charge +2 when bare, and +1 with the passivant. Bare: In HSE06's charge +2 the atoms that have moved or rebonded reach nearly or right across the cell, so that form may need its own periodic images. Bare: In r²SCAN the search found a lower electronic state for charge 0, whose energy is given without a relaxation of its own. Bare: In HSE06's charge +2 every held start rebonded, so that the defect left the site at which it was made, or spread into the glass. A level to a charge that stayed includes that rearrangement, which needn't be undone when the carrier returns. Bare: In r²SCAN charge +1 lies 0.52 eV lower, by its relaxation alone, once the defect has moved to a site nearby, which isn't counted here. Bare: In charge +2 and 0 the atoms ended in different forms in HSE06 and r²SCAN, so part of their difference is one of structure. With the passivant: In HSE06 the search found a lower electronic state for charge −1, whose energy is given without a relaxation of its own. With the passivant: In r²SCAN the search found a lower electronic state for charge −1, whose energy is given without a relaxation of its own. With the passivant: In HSE06's charge +3, +2 and +1 the stack has rebonded well beyond the defect, and an atom over 5 Å away has moved by over 1 Å. Its energy and levels include that rearrangement. ", "HSE06": 5.25, "HISS": 5.21, "r²SCAN": 5.78}, {"member": "at a depth of 2.4 Å (O62, which was bonded to three La)", "note": "At mid-gap HSE06 has the charge +2 when bare, and +1 with the passivant. Bare: In HSE06 the search found a lower electronic state for charge −2, whose energy is given without a relaxation of its own. With the passivant: In r²SCAN the search found a lower electronic state for charge −1, whose energy is given without a relaxation of its own. With the passivant: In HSE06 these atoms have left their sites in the clean stack, by up to 2.7 Å: in charge −1, F196. The energies and levels of such a charge include that rearrangement.", "HSE06": 6.22, "HISS": 6.21, "r²SCAN": 6.66}, {"member": "at a depth of 3.1 Å (O126, which was bonded to four La)", "note": "At mid-gap HSE06 has the charge +2 when bare, and +1 with the passivant. With the passivant: In HSE06 the search found a lower electronic state for charge −1, whose energy is given without a relaxation of its own. With the passivant: In r²SCAN the search found a lower electronic state for charge −1, whose energy is given without a relaxation of its own.", "HSE06": 5.53, "HISS": 5.55, "r²SCAN": 6.01}, {"member": "at a depth of 6.1 Å (O158, which was bonded to four La)", "note": "At mid-gap HSE06 has the charge +2 when bare, and +1 with the passivant. Bare: In r²SCAN the search found a lower electronic state for charge 0, whose energy is given without a relaxation of its own. Bare: In r²SCAN charge +2 lies 0.28 eV lower, by its relaxation alone, once the defect has moved to a site nearby, which isn't counted here. Bare: In HSE06 these atoms have left their sites in the clean stack, by up to 1.6 Å: in charge 0 and −1, O134. The energies and levels of such a charge include that rearrangement. Bare: In HSE06's charge +1 the stack has rebonded well beyond the defect, and an atom over 5 Å away has moved by over 1 Å. Its energy and levels include that rearrangement. With the passivant: In HSE06's charge +2 and +1 the stack has rebonded well beyond the defect, and an atom over 5 Å away has moved by over 1 Å. Its energy and levels include that rearrangement. ", "HSE06": 6.05, "HISS": 6.05, "r²SCAN": 6.47}], "agreement": {"margin": 0.05, "all methods": {"on_each_member's_sign": {"agree": 4, "disagree": 0}, "on_each_pair's_order": {"agree": 6, "disagree": 0}}, "HISS against HSE06": {"on_each_member's_sign": {"agree": 4, "disagree": 0}, "on_each_pair's_order": {"agree": 6, "disagree": 0}, "mean_difference": -0.0075, "mean_absolute_difference_as_percent_of_the_mean_size": 0.3, "mean_absolute_difference_in_changes_between_members_as_percent_of_their_mean_size": 5.5}, "r²SCAN against HSE06": {"on_each_member's_sign": {"agree": 4, "disagree": 0}, "on_each_pair's_order": {"agree": 6, "disagree": 0}, "mean_difference": 0.468, "mean_absolute_difference_as_percent_of_the_mean_size": 8.1, "mean_absolute_difference_in_changes_between_members_as_percent_of_their_mean_size": 10.8}}}, {"quantity": "the energy that passivation takes up, in eV, with atoms exchanged with their elements and the Fermi level at mid-gap in amorphous La₂O₃", "methods_and_checks": ["Plane-wave PAW DFT, with waves that fade out about a cutoff of 510 eV and end at 561, the one k-point (¼, ¼, ¼) and 0.01 eV of Gaussian smearing. The meta-GGA r²SCAN and the screened hybrid HSE06 each relaxed all the atoms, at a fixed lattice. The learned potential PET-MAD proposed the forms. Each defect is in its lowest held charge, and a group such as OH is whole unless a note says otherwise. A layer's band edges are calculated apart, in the same functional on a k-mesh, and lined up by the potential at its inner atoms. They are the bulk material's, and lack a thin layer's confinement, though a monolayer's are those of the lone sheet. A crystal's have r²SCAN's shift from spin–orbit coupling, which nothing else has, and a glass's lie in the tails of its bands. Against 10 measured activation energies of H₂'s reaction with dangling bonds and of the H's loss, with zero-point terms, HSE06 was 0.35 eV off on average (16% of their size). That missed our marks, but beat predicting no change between like cases. The others' mean misses were: HISS 0.36 eV (17%), r²SCAN 0.39 eV (18%). At the Si and Ge of a channel, its barriers counted from H₂ in the gas were on average 0.33 eV too low (21%), and its energies to free an H atom 0.48 eV too high (18%). Some of the measured barriers count from H₂ dissolved in the oxide, which could move that first error by 0.1 eV (6%) either way. Those are all in Si, SiGe, SiC or SiO₂, and no other material's, passivant's or step's energy was checked. r²SCAN's anharmonic X–H stretches were on average 2.6% from 12 measured ones, some of them on free surfaces. That failed our check, as it did no better between like cases than predicting no change. Against 10 measured levels of dangling bonds at Si and SiC under SiO₂, HSE06 was 0.58 eV off on average (28% of the gap). That failed our check, as it did no better between like cases than predicting no change. On Si its +1/0 levels were on average 0.31 eV too low (28%), and its 0/−1 levels 0.13 eV too high (12%). On SiC those of a C adatom over a second-layer C, which may not be the measured centre, were 2.01 eV too high (62%). Against 46 measured levels of main-group defects in bulk crystals, placed in the middle of such stacks' channels, HSE06 gave a value for 43, and was 0.13 eV off on average (7% of the gap). That missed our marks, but beat predicting no change between like cases. Against 24 measured levels of transition metals placed likewise, HSE06 was 0.18 eV off on average (13% of the gap). That passed our check. Against 9 measured levels in insulators, which are less surely assigned, HSE06 gave a value for 7, and was 0.54 eV off on average (8% of the insulator's calculated gap), mostly too low. That missed our marks, but beat predicting no change between like cases. Against 36 measured valence offsets at insulators, HSE06 was 0.73 eV off on average (36% of their size), mostly too low. That missed our marks, but beat predicting no change between like cases. HSE06's isotropic hyperfine couplings were a median of 22% from 9 measured ones. That missed our marks, but beat predicting no change between like cases."], "members": [{"member": "at a depth of 1.8 Å (O45, which was bonded to four La)", "note": "At mid-gap HSE06 has the charge +2 when bare, and +1 with the passivant. Bare: In HSE06's charge +2 the atoms that have moved or rebonded reach nearly or right across the cell, so that form may need its own periodic images. Bare: In r²SCAN the search found a lower electronic state for charge 0, whose energy is given without a relaxation of its own. Bare: In HSE06's charge +2 every held start rebonded, so that the defect left the site at which it was made, or spread into the glass. A level to a charge that stayed includes that rearrangement, which needn't be undone when the carrier returns. Bare: In r²SCAN charge +1 lies 0.52 eV lower, by its relaxation alone, once the defect has moved to a site nearby, which isn't counted here. Bare: In charge +2 and 0 the atoms ended in different forms in HSE06 and r²SCAN, so part of their difference is one of structure. With the passivant: In HSE06 the search found a lower electronic state for charge −1, whose energy is given without a relaxation of its own. With the passivant: In r²SCAN the search found a lower electronic state for charge −1, whose energy is given without a relaxation of its own. With the passivant: In HSE06's charge +3, +2 and +1 the stack has rebonded well beyond the defect, and an atom over 5 Å away has moved by over 1 Å. Its energy and levels include that rearrangement. ", "HSE06": -4.47, "HISS": -4.56, "r²SCAN": -4.93}, {"member": "at a depth of 2.4 Å (O62, which was bonded to three La)", "note": "At mid-gap HSE06 has the charge +2 when bare, and +1 with the passivant. Bare: In HSE06 the search found a lower electronic state for charge −2, whose energy is given without a relaxation of its own. With the passivant: In r²SCAN the search found a lower electronic state for charge −1, whose energy is given without a relaxation of its own. With the passivant: In HSE06 these atoms have left their sites in the clean stack, by up to 2.7 Å: in charge −1, F196. The energies and levels of such a charge include that rearrangement.", "HSE06": -5.44, "HISS": -5.56, "r²SCAN": -5.81}, {"member": "at a depth of 3.1 Å (O126, which was bonded to four La)", "note": "At mid-gap HSE06 has the charge +2 when bare, and +1 with the passivant. With the passivant: In HSE06 the search found a lower electronic state for charge −1, whose energy is given without a relaxation of its own. With the passivant: In r²SCAN the search found a lower electronic state for charge −1, whose energy is given without a relaxation of its own.", "HSE06": -4.75, "HISS": -4.9, "r²SCAN": -5.16}, {"member": "at a depth of 6.1 Å (O158, which was bonded to four La)", "note": "At mid-gap HSE06 has the charge +2 when bare, and +1 with the passivant. Bare: In r²SCAN the search found a lower electronic state for charge 0, whose energy is given without a relaxation of its own. Bare: In r²SCAN charge +2 lies 0.28 eV lower, by its relaxation alone, once the defect has moved to a site nearby, which isn't counted here. Bare: In HSE06 these atoms have left their sites in the clean stack, by up to 1.6 Å: in charge 0 and −1, O134. The energies and levels of such a charge include that rearrangement. Bare: In HSE06's charge +1 the stack has rebonded well beyond the defect, and an atom over 5 Å away has moved by over 1 Å. Its energy and levels include that rearrangement. With the passivant: In HSE06's charge +2 and +1 the stack has rebonded well beyond the defect, and an atom over 5 Å away has moved by over 1 Å. Its energy and levels include that rearrangement. "}]}, {"quantity": "the level +1/0 with the passivant, in eV over the valence edge of amorphous La₂O₃", "methods_and_checks": ["Plane-wave PAW DFT, with waves that fade out about a cutoff of 510 eV and end at 561, the one k-point (¼, ¼, ¼) and 0.01 eV of Gaussian smearing. The meta-GGA r²SCAN and the screened hybrid HSE06 each relaxed all the atoms, at a fixed lattice. The learned potential PET-MAD proposed the forms. Each defect is in its lowest held charge, and a group such as OH is whole unless a note says otherwise. A layer's band edges are calculated apart, in the same functional on a k-mesh, and lined up by the potential at its inner atoms. They are the bulk material's, and lack a thin layer's confinement, though a monolayer's are those of the lone sheet. A crystal's have r²SCAN's shift from spin–orbit coupling, which nothing else has, and a glass's lie in the tails of its bands. Against 10 measured activation energies of H₂'s reaction with dangling bonds and of the H's loss, with zero-point terms, HSE06 was 0.35 eV off on average (16% of their size). That missed our marks, but beat predicting no change between like cases. The others' mean misses were: HISS 0.36 eV (17%), r²SCAN 0.39 eV (18%). At the Si and Ge of a channel, its barriers counted from H₂ in the gas were on average 0.33 eV too low (21%), and its energies to free an H atom 0.48 eV too high (18%). Some of the measured barriers count from H₂ dissolved in the oxide, which could move that first error by 0.1 eV (6%) either way. Those are all in Si, SiGe, SiC or SiO₂, and no other material's, passivant's or step's energy was checked. r²SCAN's anharmonic X–H stretches were on average 2.6% from 12 measured ones, some of them on free surfaces. That failed our check, as it did no better between like cases than predicting no change. Against 10 measured levels of dangling bonds at Si and SiC under SiO₂, HSE06 was 0.58 eV off on average (28% of the gap). That failed our check, as it did no better between like cases than predicting no change. On Si its +1/0 levels were on average 0.31 eV too low (28%), and its 0/−1 levels 0.13 eV too high (12%). On SiC those of a C adatom over a second-layer C, which may not be the measured centre, were 2.01 eV too high (62%). Against 46 measured levels of main-group defects in bulk crystals, placed in the middle of such stacks' channels, HSE06 gave a value for 43, and was 0.13 eV off on average (7% of the gap). That missed our marks, but beat predicting no change between like cases. Against 24 measured levels of transition metals placed likewise, HSE06 was 0.18 eV off on average (13% of the gap). That passed our check. Against 9 measured levels in insulators, which are less surely assigned, HSE06 gave a value for 7, and was 0.54 eV off on average (8% of the insulator's calculated gap), mostly too low. That missed our marks, but beat predicting no change between like cases. Against 36 measured valence offsets at insulators, HSE06 was 0.73 eV off on average (36% of their size), mostly too low. That missed our marks, but beat predicting no change between like cases. HSE06's isotropic hyperfine couplings were a median of 22% from 9 measured ones. That missed our marks, but beat predicting no change between like cases."], "members": [{"member": "at a depth of 1.8 Å (O45, which was bonded to four La)", "note": "Bare: In r²SCAN the search found a lower electronic state for charge 0, whose energy is given without a relaxation of its own. Bare: In HSE06's charge +2 every held start rebonded, so that the defect left the site at which it was made, or spread into the glass. A level to a charge that stayed includes that rearrangement, which needn't be undone when the carrier returns. Bare: In r²SCAN charge +1 lies 0.52 eV lower, by its relaxation alone, once the defect has moved to a site nearby, which isn't counted here. Bare: In charge +2 and 0 the atoms ended in different forms in HSE06 and r²SCAN, so part of their difference is one of structure. With the passivant: In HSE06 the search found a lower electronic state for charge −1, whose energy is given without a relaxation of its own. With the passivant: In r²SCAN the search found a lower electronic state for charge −1, whose energy is given without a relaxation of its own. With the passivant: In HSE06's charge +3, +2 and +1 the stack has rebonded well beyond the defect, and an atom over 5 Å away has moved by over 1 Å. Its energy and levels include that rearrangement. ", "HSE06": 4.26, "HISS": 4.78, "r²SCAN": 3.48}, {"member": "at a depth of 2.4 Å (O62, which was bonded to three La)", "note": "Bare: In HSE06 the search found a lower electronic state for charge −2, whose energy is given without a relaxation of its own. With the passivant: In r²SCAN the search found a lower electronic state for charge −1, whose energy is given without a relaxation of its own. With the passivant: In HSE06 these atoms have left their sites in the clean stack, by up to 2.7 Å: in charge −1, F196. The energies and levels of such a charge include that rearrangement.", "HSE06": 4.07, "HISS": 4.59, "TASK": 3.77, "r²SCAN": 3.26}, {"member": "at a depth of 3.1 Å (O126, which was bonded to four La)", "note": "With the passivant: In HSE06 the search found a lower electronic state for charge −1, whose energy is given without a relaxation of its own. With the passivant: In r²SCAN the search found a lower electronic state for charge −1, whose energy is given without a relaxation of its own.", "HSE06": 4.14, "HISS": 4.65, "TASK": 3.86, "r²SCAN": 3.36}], "agreement": {"margin": 0.05, "HISS against HSE06": {"on_each_member's_sign": {"agree": 3, "disagree": 0}, "on_each_pair's_order": {"agree": 3, "disagree": 0}, "mean_difference": 0.517, "mean_absolute_difference_as_percent_of_the_mean_size": 12.4, "mean_absolute_difference_in_changes_between_members_as_percent_of_their_mean_size": 5.3}, "r²SCAN against HSE06": {"on_each_member's_sign": {"agree": 3, "disagree": 0}, "on_each_pair's_order": {"agree": 3, "disagree": 0}, "mean_difference": -0.79, "mean_absolute_difference_as_percent_of_the_mean_size": 19.0, "mean_absolute_difference_in_changes_between_members_as_percent_of_their_mean_size": 15.8}, "TASK against HSE06": {"on_each_member's_sign": {"agree": 2, "disagree": 0}, "on_each_pair's_order": {"agree": 1, "disagree": 0}, "mean_difference": -0.29, "mean_absolute_difference_as_percent_of_the_mean_size": 7.1, "mean_absolute_difference_in_changes_between_members_as_percent_of_their_mean_size": 28.6}}}, {"quantity": "the level 0/−1 with the passivant, in eV over the valence edge of amorphous La₂O₃", "methods_and_checks": ["Plane-wave PAW DFT, with waves that fade out about a cutoff of 510 eV and end at 561, the one k-point (¼, ¼, ¼) and 0.01 eV of Gaussian smearing. The meta-GGA r²SCAN and the screened hybrid HSE06 each relaxed all the atoms, at a fixed lattice. The learned potential PET-MAD proposed the forms. Each defect is in its lowest held charge, and a group such as OH is whole unless a note says otherwise. A layer's band edges are calculated apart, in the same functional on a k-mesh, and lined up by the potential at its inner atoms. They are the bulk material's, and lack a thin layer's confinement, though a monolayer's are those of the lone sheet. A crystal's have r²SCAN's shift from spin–orbit coupling, which nothing else has, and a glass's lie in the tails of its bands. Against 10 measured activation energies of H₂'s reaction with dangling bonds and of the H's loss, with zero-point terms, HSE06 was 0.35 eV off on average (16% of their size). That missed our marks, but beat predicting no change between like cases. The others' mean misses were: HISS 0.36 eV (17%), r²SCAN 0.39 eV (18%). At the Si and Ge of a channel, its barriers counted from H₂ in the gas were on average 0.33 eV too low (21%), and its energies to free an H atom 0.48 eV too high (18%). Some of the measured barriers count from H₂ dissolved in the oxide, which could move that first error by 0.1 eV (6%) either way. Those are all in Si, SiGe, SiC or SiO₂, and no other material's, passivant's or step's energy was checked. r²SCAN's anharmonic X–H stretches were on average 2.6% from 12 measured ones, some of them on free surfaces. That failed our check, as it did no better between like cases than predicting no change. Against 10 measured levels of dangling bonds at Si and SiC under SiO₂, HSE06 was 0.58 eV off on average (28% of the gap). That failed our check, as it did no better between like cases than predicting no change. On Si its +1/0 levels were on average 0.31 eV too low (28%), and its 0/−1 levels 0.13 eV too high (12%). On SiC those of a C adatom over a second-layer C, which may not be the measured centre, were 2.01 eV too high (62%). Against 46 measured levels of main-group defects in bulk crystals, placed in the middle of such stacks' channels, HSE06 gave a value for 43, and was 0.13 eV off on average (7% of the gap). That missed our marks, but beat predicting no change between like cases. Against 24 measured levels of transition metals placed likewise, HSE06 was 0.18 eV off on average (13% of the gap). That passed our check. Against 9 measured levels in insulators, which are less surely assigned, HSE06 gave a value for 7, and was 0.54 eV off on average (8% of the insulator's calculated gap), mostly too low. That missed our marks, but beat predicting no change between like cases. Against 36 measured valence offsets at insulators, HSE06 was 0.73 eV off on average (36% of their size), mostly too low. That missed our marks, but beat predicting no change between like cases. HSE06's isotropic hyperfine couplings were a median of 22% from 9 measured ones. That missed our marks, but beat predicting no change between like cases."], "members": [{"member": "at a depth of 1.8 Å (O45, which was bonded to four La)", "note": "Bare: In r²SCAN the search found a lower electronic state for charge 0, whose energy is given without a relaxation of its own. Bare: In HSE06's charge +2 every held start rebonded, so that the defect left the site at which it was made, or spread into the glass. A level to a charge that stayed includes that rearrangement, which needn't be undone when the carrier returns. Bare: In r²SCAN charge +1 lies 0.52 eV lower, by its relaxation alone, once the defect has moved to a site nearby, which isn't counted here. Bare: In charge +2 and 0 the atoms ended in different forms in HSE06 and r²SCAN, so part of their difference is one of structure. With the passivant: In HSE06 the search found a lower electronic state for charge −1, whose energy is given without a relaxation of its own. With the passivant: In r²SCAN the search found a lower electronic state for charge −1, whose energy is given without a relaxation of its own. With the passivant: In HSE06's charge +3, +2 and +1 the stack has rebonded well beyond the defect, and an atom over 5 Å away has moved by over 1 Å. Its energy and levels include that rearrangement. ", "HSE06": 4.36, "HISS": 4.92, "r²SCAN": 3.59}, {"member": "at a depth of 2.4 Å (O62, which was bonded to three La)", "note": "Bare: In HSE06 the search found a lower electronic state for charge −2, whose energy is given without a relaxation of its own. With the passivant: In r²SCAN the search found a lower electronic state for charge −1, whose energy is given without a relaxation of its own. With the passivant: In HSE06 these atoms have left their sites in the clean stack, by up to 2.7 Å: in charge −1, F196. The energies and levels of such a charge include that rearrangement.", "HSE06": 4.3, "HISS": 4.78, "TASK": 4.31, "r²SCAN": 3.56}, {"member": "at a depth of 3.1 Å (O126, which was bonded to four La)", "note": "With the passivant: In HSE06 the search found a lower electronic state for charge −1, whose energy is given without a relaxation of its own. With the passivant: In r²SCAN the search found a lower electronic state for charge −1, whose energy is given without a relaxation of its own.", "HSE06": 4.42, "HISS": 4.98, "TASK": 4.14, "r²SCAN": 3.62}], "agreement": {"margin": 0.05, "HISS against HSE06": {"on_each_member's_sign": {"agree": 3, "disagree": 0}, "on_each_pair's_order": {"agree": 3, "disagree": 0}, "mean_difference": 0.533, "mean_absolute_difference_as_percent_of_the_mean_size": 12.2, "mean_absolute_difference_in_changes_between_members_as_percent_of_their_mean_size": 66.7}, "r²SCAN against HSE06": {"on_each_member's_sign": {"agree": 3, "disagree": 0}, "on_each_pair's_order": {"agree": 1, "disagree": 0, "too_close_to_tell": 2}, "mean_difference": -0.77, "mean_absolute_difference_as_percent_of_the_mean_size": 17.7, "mean_absolute_difference_in_changes_between_members_as_percent_of_their_mean_size": 50.0}, "TASK against HSE06": {"on_each_member's_sign": {"agree": 2, "disagree": 0}, "on_each_pair's_order": {"agree": 0, "disagree": 1}, "mean_difference": -0.135, "mean_absolute_difference_as_percent_of_the_mean_size": 3.3, "mean_absolute_difference_in_changes_between_members_as_percent_of_their_mean_size": 241.7}}}]}